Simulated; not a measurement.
{"material": "amorphous SiO₂", "defect": "Mg in place of Si", "method": "These results are calculated by density functional theory, in the hybrid HSE06 unless a key names another functional. The film is modelled by 6 periodic cells, with no surface, which were chosen from 12 for a low energy, a wide gap and few dangling bonds. First the learned potential PET-MAD-S 1.6 quenched them from the melt at about 80 K/ps, with springs to keep hot anions from pairing. r²SCAN then aged each by keeping whichever of over 100 local disturbances lowered it, and r²SCAN+rVV10 relaxed it to zero stress. Plain r²SCAN then relaxed its atoms once more. Each site is a random Si atom of a cell. The film only relaxes about the defect, and isn't melted or annealed with it, so an impurity that was there during growth may be bonded otherwise. Our plane-wave PAW DFT code relaxed each charge at fixed volume and spin, first in r²SCAN (500 eV) from distorted starts and from the neighbouring charges' structures, and then in HSE06 (450 eV) from the best of those, at the k-point (¼, ¼, ¼), with Γ too for the band edges. Spin–orbit coupling and zero-point motion are left out. Charged cells have Kumagai and Oba's correction, and vertical levels that of Gake et al., both in our own code, with the film's dielectric constants from perturbation theory in r²SCAN, at Γ in one to three of its cells.", "known_error": "In our tests, mostly on vacancies, H and main-group guests in oxides and nitrides, a site's thermodynamic level in HSE06 moved by 0.05 eV in VASP at the same structures (root mean square), by 0.2 in a cell four times as large, and by 0.2 with 60% more starts, which moved a mean of six sites by 0.1. Most hardly moved, and a few by 1 eV or more. Those starts moved HSE06's vertical levels by 0.4 eV, and formation energies in both HSE06 and r²SCAN by 0.2, apart from two sites in Si₃N₄. Where we compared them, HSE06's gaps of such cells lay from about 1.5 eV under measured ones (SiO₂ and AlN) to about 1 over (Nb₂O₅), so whether a level near an edge is in a real film's gap isn't settled.", "check_against_measurements": "In HSE06, eleven vertical levels in amorphous oxides were 0.9 eV from measured absorption, photoemission and detrapping energies (root mean square), which misses our bar of 0.6, though an absorption also has the attraction that these leave out. The error in a change was 1.2 eV, against 2.1 for predicting none. HSE06's thermodynamic levels in two silicate glasses failed against redox potentials in melts: under 80% of pairs were in order, and changes were worse than predicting none. A melt compensates each charge and these cells don't, and the errors follow the defect's charge, by about 1 eV for each unit.", "warnings": ["Some of these results are doubtful; see the notes after them."], "definitions": "A level is the Fermi level at which two relaxed charges are equal in energy, whatever barrier lies between them. A vertical level keeps the atoms of its first charge, and has no attraction between electron and hole. Each method's edges are its own highest filled and lowest empty levels of the same cell with nothing added. They can be tail states, and they and the film's own traps can lie on the miscoordinated atoms that a fast quench leaves. U is the level at which a charge gains an electron less that at which it loses one. It is given only at sites where every carrier is on or beside the defect, and the spin on the Mg changes in both steps with no bond between anions made or broken, so its mean needn't be the difference of the mean levels. A carrier counts as spread if under about half of it lies in a sphere of 15 atoms' volume. So small a cell can't hold a shallow, hydrogen-like state. A state with no unpaired electron is spin-restricted. Each method has its own state of each charge, which is the lowest that it found, except that one with a spread carrier has to be 0.7 eV lower to count, and one with a carrier trapped elsewhere 0.5 eV. Charges that weren't tried can be lower, as the film itself can trap further carriers. A bond is any contact within 0.45 Å of the covalent radii's sum that no third atom bridges at over 80°. Formation energies have the Fermi level at the method's own valence edge, and exchange atoms with hcp Mg and Si. They leave out what the glass itself gained, where undoing the defect shows a gain. If the Mg held all the change, its formal valence would be the charge plus 4. An atom's spin or share is that in its Voronoi cell.", "charges_tried": ["0", "−1", "−2"], "site": "2 of 6", "place_angstrom": [3.4, 1.83, 0.23], "bonds_of_the_Si_that_was_there_in_r2scan": "O at 1.61, O at 1.62, O at 1.62, O at 1.62 Å", "the_host_cells_atoms_by_number_of_bonds_in_r2scan": {"O": {"2": 72}, "Si": {"4": 36}}, "structure_before_relaxing_made_from_the_r2scan_host": {"lattice_angstrom": [[11.727, 0.015, -0.007], [0.015, 11.403, 0.171], [-0.007, 0.171, 11.573]], "positions_angstrom": {"O1": [3.82, 2.45, 1.67], "O2": [4.86, 1.62, 11.24], "O3": [5.85, 9.45, 1.54], "O4": [7.17, 10.68, 3.38], "O5": [0.85, 3.22, 7.81], "O6": [8.36, 8.76, 2.03], "O7": [6.43, 3.31, 5.99], "O8": [9.11, 4.17, 11.43], "O9": [11.18, 3.27, 10.03], "O10": [3.22, 9.47, 1.35], "O11": [8.32, 3.77, 4.19], "O12": [1.16, 5.36, 11.24], "O13": [7.91, 1.78, 7.53], "O14": [8.79, 6.46, 0.84], "O15": [11.63, 5.28, 2.88], "O16": [5.78, 6.83, 11.23], "O17": [3.09, 5.37, 9.44], "O18": [7.32, 2.04, 10.7], "O19": [3.64, 5.29, 0.4], "O20": [8.17, 5.28, 6.36], "O21": [9.35, 11.15, 6.89], "O22": [2.46, 0.52, 0.26], "O23": [4.16, 6.84, 4.23], "O24": [1.59, 3.27, 2.78], "O25": [9.71, 1.6, 11.51], "O26": [4.35, 0.02, 2.32], "O27": [10.11, 4.2, 7.78], "O28": [1.82, 3.36, 5.32], "O29": [9.74, 2.1, 5.67], "O30": [3.39, 2.97, 7.4], "O31": [10.5, 1.63, 8.13], "O32": [2.71, 7.66, 7.98], "O33": [7.91, 6.12, 9.99], "O34": [2.26, 5.29, 6.94], "O35": [10.15, 9.5, 11.03], "O36": [11.37, 3.28, 1.02], "O37": [10.45, 6.17, 10.46], "O38": [9.48, 6.71, 3.33], "O39": [6.07, 1.78, 3.05], "O40": [0.41, 8.67, 6.94], "O41": [2.91, 10.07, 10.35], "O42": [8.49, 11.21, 10.05], "O43": [2.39, 10.21, 7.74], "O44": [5.48, 5.63, 2.1], "O45": [10.49, 5.0, 5.21], "O46": [3.56, 0.79, 8.89], "O47": [9.61, 8.83, 5.98], "O48": [8.69, 1.38, 3.32], "O49": [3.83, 4.37, 3.79], "O50": [10.86, 8.05, 1.54], "O51": [5.88, 4.16, 11.47], "O52": [2.65, 8.63, 5.55], "O53": [0.72, 6.24, 8.84], "O54": [0.58, 7.9, 10.9], "O55": [0.8, 9.96, 0.5], "O56": [4.88, 9.89, 8.46], "O57": [7.2, 9.56, 7.13], "O58": [11.51, 7.32, 4.8], "O59": [6.25, 5.4, 4.52], "O60": [7.83, 11.16, 0.94], "O61": [7.63, 8.71, 10.56], "O62": [7.03, 0.81, 5.27], "O63": [10.34, 6.71, 7.13], "O64": [10.8, 2.86, 3.47], "O65": [5.33, 1.24, 7.14], "O66": [3.54, 1.84, 4.09], "O67": [5.32, 2.93, 9.14], "O68": [4.46, 9.29, 3.81], "O69": [5.12, 8.33, 6.26], "O70": [9.31, 9.15, 8.58], "O71": [6.15, 7.63, 8.66], "O72": [2.7, 3.19, 10.94], "Si73": [8.33, 0.85, 11.11], "Si74": [0.28, 6.41, 10.38], "Si75": [0.06, 3.68, 2.53], "Si76": [5.88, 2.74, 10.65], "Si77": [4.47, 9.85, 2.3], "Si78": [10.8, 6.07, 4.03], "Si79": [5.82, 8.86, 7.63], "Si80": [11.47, 8.79, 0.22], "Si81": [9.37, 1.3, 7.03], "Si82": [6.67, 1.8, 6.49], "Si83": [3.46, 10.57, 8.91], "Si84": [10.33, 3.1, 11.4], "Si85": [8.88, 9.63, 10.06], "Si86": [6.84, 7.34, 10.1], "Si87": [11.11, 3.1, 8.43], "Si88": [8.82, 9.66, 7.13], "Si89": [2.02, 8.8, 7.04], "Si90": [7.33, 9.98, 1.93], "Si91": [4.92, 5.55, 3.63], "Si92": [2.36, 10.31, 0.25], "Si93": [4.12, 8.26, 4.99], "Si94": [10.93, 7.91, 6.2], "Si95": [4.49, 1.52, 2.82], "Si96": [7.23, 0.81, 3.68], "Si97": [7.3, 4.45, 5.26], "Si98": [9.41, 2.56, 4.17], "Si99": [9.04, 5.75, 11.09], "Si100": [2.69, 3.24, 3.97], "Si101": [2.24, 6.15, 8.3], "Si102": [2.64, 4.81, 10.9], "Si103": [4.38, 2.0, 8.19], "Si104": [9.36, 7.51, 1.93], "Si105": [5.25, 5.38, 0.51], "Si106": [9.77, 5.28, 6.65], "Si107": [2.07, 3.68, 6.87], "Mg108": [3.4, 1.83, 0.23]}}, "gap_in_hse06_ev": 7.51, "gap_in_r2scan_ev": 6.36, "levels": [{"charges": "0/−1", "above_valence_edge_in_hse06_ev": 3.45, "below_conduction_edge_in_hse06_ev": 4.06, "above_valence_edge_in_r2scan_ev": 2.36, "notes_on_hse06": ["Here the spin changes on the atoms beside the Mg, and hardly on the Mg itself."]}, {"charges": "−1/−2", "above_valence_edge_in_hse06_ev": 4.29, "below_conduction_edge_in_hse06_ev": 3.22, "above_valence_edge_in_r2scan_ev": 3.53, "notes_on_hse06": ["Here the spin changes on the atoms beside the Mg, and hardly on the Mg itself."]}], "vertical_levels": [{"from_charge": "−1", "to_charge": "−2", "above_valence_edge_in_hse06_ev": 6.24, "below_conduction_edge_in_hse06_ev": 1.27}, {"from_charge": "−2", "to_charge": "−1", "above_valence_edge_in_hse06_ev": 2.12, "below_conduction_edge_in_hse06_ev": 5.39}], "states_in_hse06": [{"charge": "0", "unpaired_electrons": 0, "carriers": "on or beside the defect", "lowest_of_the_charges_tried_at_fermi_levels": "below 3.45 eV", "formation_energy_in_r2scan_ev": 4.63, "bonds_of_the_added_Mg": "O at 1.83, O at 1.90, O at 2.02, O at 2.22, O at 2.31 Å", "new_bonds_between_anions": ["O2–O22 at 1.50 Å"], "other_minima": [{"uncorrected_energy_over_this_in_hse06_ev": 0.1, "unpaired_electrons": 0}], "unpaired_electrons_tried_in_either_method": [0, 2], "starts": {"HSE06": 3, "r²SCAN": 35}, "largest_force_ev_per_angstrom": 0.016, "relaxed_positions_of_atoms_that_moved_over_0.15_angstrom": {"O1": [4.59, 2.31, 1.03], "O2": [2.47, 0.44, 11.69], "O3": [6.02, 9.23, 1.71], "O4": [7.24, 10.53, 3.64], "O5": [0.89, 3.11, 7.69], "O6": [8.51, 8.68, 2.2], "O10": [3.37, 9.29, 1.31], "O12": [1.18, 5.97, 11.24], "O13": [8.04, 1.95, 7.46], "O15": [11.81, 5.25, 2.98], "O16": [5.78, 7.06, 11.22], "O17": [3.14, 5.65, 9.47], "O18": [6.94, 1.98, 11.44], "O19": [3.64, 5.58, 0.45], "O21": [9.28, 11.26, 6.7], "O22": [1.92, 0.51, 1.49], "O25": [9.57, 1.7, 11.62], "O26": [4.67, -0.05, 1.98], "O28": [2.23, 3.13, 5.33], "O29": [10.0, 2.22, 5.71], "O30": [3.48, 2.94, 7.7], "O32": [2.64, 7.64, 7.81], "O34": [2.36, 5.17, 6.94], "O35": [10.03, 9.86, 11.17], "O37": [10.4, 6.07, 10.34], "O38": [9.56, 6.51, 3.18], "O39": [6.31, 1.65, 2.99], "O41": [2.9, 9.81, 10.33], "O42": [8.19, 11.41, 10.26], "O44": [5.48, 5.96, 2.15], "O46": [3.47, 0.65, 9.02], "O48": [8.79, 1.2, 3.64], "O49": [3.85, 4.47, 3.65], "O50": [10.83, 7.86, 1.25], "O51": [5.93, 4.47, 11.64], "O53": [0.7, 6.14, 8.7], "O54": [0.1, 8.17, 10.32], "O55": [0.87, 9.65, 0.53], "O60": [7.94, 11.09, 1.24], "O62": [6.79, 0.83, 5.42], "O65": [5.53, 1.41, 7.67], "O66": [3.73, 1.91, 3.5], "O67": [4.94, 2.67, 9.93], "O70": [9.32, 9.56, 8.66], "O72": [2.39, 3.63, 11.0], "Si73": [8.16, 0.91, 11.45], "Si74": [0.16, 6.57, 10.16], "Si76": [5.62, 2.91, 11.36], "Si77": [4.58, 9.76, 2.25], "Si80": [11.33, 8.82, 0.04], "Si82": [6.65, 1.88, 6.65], "Si85": [8.79, 9.9, 10.14], "Si90": [7.44, 9.87, 2.17], "Si92": [2.4, 10.04, 0.24], "Si95": [4.83, 1.45, 2.42], "Si96": [7.28, 0.69, 3.89], "Si100": [2.86, 3.23, 3.85], "Si102": [2.57, 5.17, 10.93], "Si103": [4.34, 1.94, 8.62], "Si104": [9.39, 7.39, 1.84], "Si105": [5.23, 5.69, 0.57], "Si107": [2.23, 3.55, 6.91], "Mg108": [2.39, 2.19, 0.75]}}, {"charge": "−1", "unpaired_electrons": 1, "carriers": "on or beside the defect", "lowest_of_the_charges_tried_at_fermi_levels": "above 3.45 eV and below 4.29 eV", "formation_energy_in_r2scan_ev": 6.99, "correction_included_in_hse06_ev": 0.38, "bonds_of_the_added_Mg": "O at 1.83, O at 1.85, O at 1.95, O at 2.17 Å", "atoms_with_most_spin": [{"atom": "O22", "spin": 0.72, "from_the_added_atom_angstrom": 2.0, "bonds": "Si at 1.65, Mg at 1.95 Å"}, {"atom": "O24", "spin": 0.23, "from_the_added_atom_angstrom": 3.8, "bonds": "Si at 1.59, Si at 1.77 Å"}], "other_minima": [{"uncorrected_energy_over_this_in_hse06_ev": 0.24, "unpaired_electrons": 1}, {"uncorrected_energy_over_this_in_hse06_ev": 0.95, "unpaired_electrons": 1}], "unpaired_electrons_tried_in_either_method": [1], "starts": {"HSE06": 3, "r²SCAN": 17}, "largest_force_ev_per_angstrom": 0.02, "relaxed_positions_of_atoms_that_moved_over_0.15_angstrom": {"O1": [4.59, 2.22, 1.1], "O2": [2.45, 0.43, 11.79], "O3": [6.01, 9.43, 1.54], "O4": [7.2, 10.48, 3.65], "O5": [1.09, 3.05, 7.86], "O6": [8.35, 8.54, 2.19], "O8": [8.89, 4.1, 10.99], "O10": [3.36, 9.25, 1.21], "O12": [1.2, 5.84, 11.25], "O13": [8.14, 1.93, 7.46], "O14": [8.69, 6.31, 0.71], "O16": [5.82, 7.01, 11.3], "O17": [3.2, 5.92, 9.52], "O18": [7.04, 1.94, 11.75], "O19": [3.66, 5.51, 0.49], "O20": [8.32, 5.13, 6.38], "O21": [9.34, 11.23, 6.71], "O22": [1.38, 2.99, 1.59], "O23": [4.13, 6.76, 4.53], "O24": [1.39, 3.44, 3.66], "O25": [9.64, 1.71, 11.62], "O26": [4.42, -0.12, 2.22], "O27": [10.4, 4.14, 7.72], "O28": [2.75, 2.94, 5.74], "O29": [10.02, 2.17, 5.63], "O30": [3.72, 3.18, 8.09], "O31": [10.69, 1.55, 8.05], "O32": [2.63, 7.72, 7.71], "O33": [7.84, 6.26, 9.85], "O34": [2.44, 5.18, 7.05], "O35": [10.04, 9.83, 11.18], "O36": [10.97, 3.74, 0.96], "O37": [10.41, 6.02, 10.31], "O38": [9.47, 6.45, 3.2], "O39": [6.18, 1.57, 3.1], "O40": [0.35, 8.76, 6.76], "O41": [2.79, 9.83, 10.26], "O42": [8.18, 11.41, 10.35], "O44": [5.44, 5.97, 2.25], "O46": [3.48, 0.71, 9.0], "O47": [9.5, 8.81, 6.11], "O48": [8.72, 1.17, 3.62], "O49": [3.98, 4.34, 3.78], "O50": [10.75, 7.86, 1.31], "O51": [5.97, 4.42, 11.8], "O52": [2.66, 8.85, 5.42], "O54": [0.12, 8.11, 10.43], "O55": [0.85, 9.65, 0.6], "O58": [11.35, 7.37, 4.69], "O60": [8.16, 11.02, 1.33], "O62": [6.81, 0.77, 5.48], "O64": [10.72, 2.82, 3.21], "O65": [5.6, 1.42, 7.72], "O66": [3.52, 1.87, 3.49], "O67": [5.18, 2.46, 10.1], "O68": [4.54, 9.1, 3.66], "O69": [5.13, 8.48, 6.23], "O70": [9.3, 9.57, 8.7], "O72": [2.63, 3.64, 10.69], "Si73": [8.25, 0.89, 11.56], "Si74": [0.18, 6.52, 10.21], "Si76": [5.73, 2.84, 11.55], "Si77": [4.55, 9.71, 2.18], "Si80": [11.32, 8.8, 0.11], "Si81": [9.56, 1.36, 6.93], "Si82": [6.72, 1.86, 6.68], "Si84": [10.22, 3.2, 11.33], "Si85": [8.78, 9.9, 10.19], "Si87": [11.32, 3.0, 8.43], "Si89": [1.95, 8.92, 6.88], "Si90": [7.44, 9.85, 2.16], "Si91": [4.97, 5.61, 3.77], "Si92": [2.37, 10.12, 0.21], "Si95": [4.69, 1.4, 2.52], "Si96": [7.23, 0.64, 3.92], "Si99": [8.95, 5.71, 10.88], "Si100": [2.88, 3.2, 4.15], "Si102": [2.66, 5.18, 10.89], "Si103": [4.48, 1.95, 8.75], "Si104": [9.32, 7.3, 1.83], "Si105": [5.24, 5.65, 0.67], "Si106": [9.93, 5.19, 6.61], "Si107": [2.46, 3.57, 7.18], "Mg108": [2.56, 2.08, 0.34]}}, {"charge": "−2", "unpaired_electrons": 0, "lowest_of_the_charges_tried_at_fermi_levels": "above 4.29 eV", "formation_energy_in_r2scan_ev": 10.52, "correction_included_in_hse06_ev": 1.7, "bonds_of_the_added_Mg": "O at 1.85, O at 1.88, O at 1.92, O at 2.03 Å", "other_minima": [{"uncorrected_energy_over_this_in_hse06_ev": 0.25, "unpaired_electrons": 0}], "unpaired_electrons_tried_in_either_method": [0], "starts": {"HSE06": 2, "r²SCAN": 12}, "largest_force_ev_per_angstrom": 0.036, "relaxed_positions_of_atoms_that_moved_over_0.15_angstrom": {"O1": [3.77, 2.69, 2.18], "O2": [4.97, 1.7, 11.79], "O3": [5.91, 9.59, 1.53], "O4": [7.32, 10.56, 3.48], "O5": [0.88, 3.14, 7.64], "O12": [1.18, 5.67, 11.2], "O14": [8.68, 6.33, 0.75], "O17": [3.14, 5.65, 9.41], "O18": [7.35, 2.09, 10.88], "O22": [2.16, 0.33, 0.33], "O28": [2.04, 3.2, 5.24], "O30": [3.44, 2.92, 7.54], "O32": [2.62, 7.64, 7.78], "O35": [10.09, 9.66, 11.11], "O38": [9.44, 6.6, 3.23], "O39": [6.21, 1.62, 2.99], "O40": [0.38, 8.74, 6.79], "O41": [2.83, 9.92, 10.38], "O48": [8.76, 1.27, 3.46], "O49": [3.82, 4.48, 3.93], "O50": [10.78, 7.8, 1.32], "O51": [5.93, 4.25, 11.59], "O52": [2.68, 8.82, 5.48], "O53": [0.69, 6.13, 8.68], "O54": [0.29, 8.03, 10.47], "O55": [0.83, 9.59, 0.66], "O58": [11.4, 7.36, 4.71], "O60": [8.01, 11.16, 1.05], "O65": [5.39, 1.25, 7.35], "O66": [3.84, 1.78, 4.32], "O67": [5.27, 2.82, 9.43], "O72": [2.58, 3.43, 10.78], "Si74": [0.22, 6.45, 10.19], "Si76": [5.83, 2.7, 10.98], "Si80": [11.39, 8.7, 0.11], "Si100": [2.93, 3.1, 3.79], "Si102": [2.64, 4.99, 10.84], "Si103": [4.38, 1.96, 8.4], "Si104": [9.29, 7.38, 1.81], "Si107": [2.19, 3.57, 6.78], "Mg108": [3.11, 1.93, 0.43]}}], "notes_on_the_results": {"warnings": ["HSE06 often shares a hole between two O in silica, as at five of our six sites of Al there, where spin resonance finds it on one."]}}